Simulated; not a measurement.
{"formula": "Ba3Sn2MoO9", "space_group": "C2/m", "property": "effective masses", "method": {"name": "r²SCAN+U without spin–orbit coupling or phonons, as the bare bands' conductivity masses, averaged over each edge's carriers at 300 K", "program": "The DFT code and BoltzTraP2 26.3.1"}, "notes": ["A carrier's mass is the harmonic mean over directions.", "The distance to the next band is the least at one k-point, among the states within 0.1 eV of the edge.", "Spin–orbit coupling on its heavy atoms can change the masses markedly.", "The moments are held in their order, which a real crystal may have lost at 300 K. Another order, even of nearly the same energy, can halve or double a heavy mass.", "Values are capped at 50 mₑ. A heavier mass is only rough, and the interpolation's noise can make it far too light.", "These masses can depend strongly on the U, and with the same U two codes differed by a quarter in one of our tests. Real carriers in such a crystal may hop as small polarons, which are left out.", "The remaining notes are on the crystal's structure and ground state.", "The gap in r²SCAN+U may be too narrow, but a U on Mo or W can also open a gap in a crystal that is really a metal.", "r²SCAN+U can choose the wrong magnetic order, or give one to a crystal that really has none.", "With a U, an order of the d orbitals can distort a crystal far more than it really does."], "caution": "Some of these results are doubtful; see the notes after them.", "values": {"electron_mass_mₑ": 3.1, "electron_masses_by_direction_mₑ": {"along b": 1.1, "at 18° from the normal to the ab plane": 43, "at 18° from a": "over 50"}, "electron_density_of_states_mass_mₑ": 5.3, "effective_density_of_conduction_states_at_300_K_per_cm3": 3.1e+20, "distance_to_the_next_conduction_band_of_its_spin_eV": 0.57, "hole_mass_mₑ": 5.1, "hole_masses_by_direction_mₑ": {"along b": 3.2, "along c": 5.0, "along a": 14}, "hole_density_of_states_mass_mₑ": 3.9, "effective_density_of_valence_states_at_300_K_per_cm3": 2e+20, "distance_to_the_next_valence_band_of_its_spin_eV": 0.04}, "structure": {"cell": {"a": 10.138, "b": 5.801, "c": 7.14, "beta": 90.74}, "sites": [["Ba", "2a", 0, 0, 0], ["Ba", "4i", 0.332, 0, 0.6652], ["Sn", "4i", 0.3338, 0, 0.1672], ["Mo", "2c", 0, 0, 0.5], ["O", "2b", 0, 0.5, 0], ["O", "4e", 0.25, 0.25, 0], ["O", "4i", 0.1718, 0, 0.3349], ["O", "8j", 0.0793, 0.2471, 0.6663]], "relaxed_in": "r²SCAN+U (U = 2.7 eV on Mo)", "starting_structure": "a calculated one from the Alexandria database"}, "ground_state": {"method": "r²SCAN+U", "program": "dft", "energy_above_hull_meV_per_atom": 17, "magnetic_order": "antiferromagnetic"}, "notes_on_the_results": {"notes": ["Electrons: 1.05 mₑ along b, 43.2 at 18° from the normal to the ab plane and 190 at 18° from a, with a harmonic mean of 3.06. Their density-of-states mass, with all bands and valleys, is 5.34 mₑ. At the edge's own wavevector, the next band of its spin lies 0.57 eV higher. Among the states within 0.1 eV of the edge, that vertical distance is no smaller.", "The magnetic cell is twice as large as the crystal's primitive cell. That folds the bands, so the next band can be the same one, brought from another wavevector.", "The remaining notes are on the crystal's structure and ground state.", "The crystal's relaxation began in space group P-3m1 with 15 atoms in the primitive cell, and didn't keep that symmetry."], "on_the_method": {"known_error": "We have no test on magnets or on bands as narrow as its electrons' and holes', whose masses depend strongly on the functional and the U, and whose real carriers often hop as small polarons."}}, "run_times": {"this_property": ["r²SCAN+U single point with band energies, 5 runs (30 atoms, 90 k-points, spin-polarised): from 32 s (bands at 39 k-points) to 1.9 min (bands at 320 k-points) on 16 vCPUs (AMD EPYC), summing to 7.0 min.", "BoltzTraP2, band interpolation and Boltzmann transport (30 atoms, 6 bands, 449 irreducible k-points): 5 s on 4 vCPUs (Intel Xeon).", "Together these used 1.9 vCPU-hours."]}}